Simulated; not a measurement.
{"formula": "CaV2O6·4H2O", "space_group": "P-1", "property": "electric field gradients and quadrupole couplings", "method": {"name": "r²SCAN", "program": "dft", "known_error": "In our tests on 74 crystals, 83 quadrupole couplings of various elements lay typically 10% from the measured ones, and within 25% four times in five, though small ones can be far off."}, "notes": ["The gradients are for atoms at rest. Vzz is the tensor's principal value of largest size. A coupling is the size of eQVzz/h, for the isotope's tabulated quadrupole moment Q (Stone, IAEA, INDC(NDS)-0833, 2021). A site's number counts its element's sites in the structure's order.", "Our tests had no ²H. Where water or a CH₃, NH₃ or NH₄ group turns, a measured coupling is an average, and can be far smaller.", "The remaining notes are on the crystal's structure and ground state.", "In our tests on thirteen oxides of pentavalent V, the gap in r²SCAN was from 13% narrower than the measured one to 30% wider, and more often wider."], "caution": "Some of these results are doubtful; see the notes after them.", "structure": {"cell": {"a": 6.855, "b": 8.402, "c": 8.684, "alpha": 66.19, "beta": 78.64, "gamma": 65.87}, "sites": [["Ca", "2i", 0.1518, 0.3388, 0.3493], ["V", "2i", 0.1054, 0.1191, 0.8309], ["V", "2i", 0.3629, 0.9376, 0.1694], ["O", "2i", 0.0162, 0.6646, 0.1822], ["O", "2i", 0.0791, 1.0059, 0.1156], ["O", "2i", 0.1197, 0.6834, 0.779], ["O", "2i", 0.182, 0.1259, 0.636], ["O", "2i", 0.2122, 0.5152, 0.5085], ["O", "2i", 0.3065, 0.0297, 0.316], ["O", "2i", 0.2992, 0.3821, 0.064], ["O", "2i", 0.3772, 0.0133, 0.9164], ["O", "2i", 0.4513, 0.71, 0.264], ["O", "2i", 0.4586, 0.7857, 0.6159], ["H", "2i", 0.0483, 0.7883, 0.8183], ["H", "2i", 0.2479, 0.7048, 0.7152], ["H", "2i", 0.2295, 0.4909, 0.9664], ["H", "2i", 0.2832, 0.5941, 0.4219], ["H", "2i", 0.3185, 0.4325, 0.5949], ["H", "2i", 0.4324, 0.3129, 0.0199], ["H", "2i", 0.4174, 0.8507, 0.4973], ["H", "2i", 0.3967, 0.8939, 0.6514]], "relaxed_in": "r²SCAN", "starting_structure": "a measured one from the Crystallography Open Database"}, "values": {"sites": {"Ca": {"Vzz_1e21_V_per_m2": -1.44, "asymmetry": 0.97, "isotope": "43Ca", "quadrupole_coupling_size_MHz": 1.42, "highest_NQR_line_MHz": 0.274}, "V1": {"Vzz_1e21_V_per_m2": -3.59, "asymmetry": 0.83, "Vzz_axis": "at 39° to its shortest bond (to O)", "isotope": "51V", "quadrupole_coupling_size_MHz": 4.51, "highest_NQR_line_MHz": 0.896}, "V2": {"Vzz_1e21_V_per_m2": -4.67, "asymmetry": 0.18, "Vzz_axis": "towards a neighbouring O", "isotope": "51V", "quadrupole_coupling_size_MHz": 5.87, "highest_NQR_line_MHz": 1.25}, "O1": {"Vzz_1e21_V_per_m2": -2.45, "asymmetry": 0.09, "isotope": "17O", "quadrupole_coupling_size_MHz": 1.52, "highest_NQR_line_MHz": 0.455}, "O2": {"Vzz_1e21_V_per_m2": 4.51, "asymmetry": 0.72, "isotope": "17O", "quadrupole_coupling_size_MHz": 2.79, "highest_NQR_line_MHz": 0.774}, "O3": {"Vzz_1e21_V_per_m2": -12.5, "asymmetry": 0.87, "isotope": "17O", "quadrupole_coupling_size_MHz": 7.71, "highest_NQR_line_MHz": 2.09}, "O4": {"Vzz_1e21_V_per_m2": 2.72, "asymmetry": 0.7, "isotope": "17O", "quadrupole_coupling_size_MHz": 1.68, "highest_NQR_line_MHz": 0.467}, "O5": {"Vzz_1e21_V_per_m2": -13.3, "asymmetry": 0.81, "isotope": "17O", "quadrupole_coupling_size_MHz": 8.21, "highest_NQR_line_MHz": 2.24}, "O6": {"Vzz_1e21_V_per_m2": 2.88, "asymmetry": 0.93, "isotope": "17O", "quadrupole_coupling_size_MHz": 1.78, "highest_NQR_line_MHz": 0.476}, "O7": {"Vzz_1e21_V_per_m2": -14.8, "asymmetry": 0.79, "isotope": "17O", "quadrupole_coupling_size_MHz": 9.14, "highest_NQR_line_MHz": 2.5}, "O8": {"Vzz_1e21_V_per_m2": 3.43, "asymmetry": 0.94, "isotope": "17O", "quadrupole_coupling_size_MHz": 2.12, "highest_NQR_line_MHz": 0.567}, "O9": {"Vzz_1e21_V_per_m2": -3.12, "asymmetry": 0.6, "isotope": "17O", "quadrupole_coupling_size_MHz": 1.93, "highest_NQR_line_MHz": 0.546}, "O10": {"Vzz_1e21_V_per_m2": -12.1, "asymmetry": 0.83, "isotope": "17O", "quadrupole_coupling_size_MHz": 7.51, "highest_NQR_line_MHz": 2.04}, "H1": {"Vzz_1e21_V_per_m2": 3.55, "asymmetry": 0.12, "isotope": "2H", "quadrupole_coupling_size_MHz": 0.245, "highest_NQR_line_MHz": 0.191}, "H2": {"Vzz_1e21_V_per_m2": 3.26, "asymmetry": 0.13, "isotope": "2H", "quadrupole_coupling_size_MHz": 0.226, "highest_NQR_line_MHz": 0.176}, "H3": {"Vzz_1e21_V_per_m2": 3.42, "asymmetry": 0.15, "isotope": "2H", "quadrupole_coupling_size_MHz": 0.236, "highest_NQR_line_MHz": 0.186}, "H4": {"Vzz_1e21_V_per_m2": 3.53, "asymmetry": 0.12, "isotope": "2H", "quadrupole_coupling_size_MHz": 0.244, "highest_NQR_line_MHz": 0.19}, "H5": {"Vzz_1e21_V_per_m2": 3.57, "asymmetry": 0.11, "isotope": "2H", "quadrupole_coupling_size_MHz": 0.246, "highest_NQR_line_MHz": 0.192}, "H6": {"Vzz_1e21_V_per_m2": 4.38, "asymmetry": 0.1, "isotope": "2H", "quadrupole_coupling_size_MHz": 0.303, "highest_NQR_line_MHz": 0.235}, "H7": {"Vzz_1e21_V_per_m2": 3.26, "asymmetry": 0.11, "isotope": "2H", "quadrupole_coupling_size_MHz": 0.225, "highest_NQR_line_MHz": 0.175}, "H8": {"Vzz_1e21_V_per_m2": 3.58, "asymmetry": 0.1, "isotope": "2H", "quadrupole_coupling_size_MHz": 0.247, "highest_NQR_line_MHz": 0.192}}}, "ground_state": {"method": "r²SCAN", "program": "dft", "energy_above_hull_meV_per_atom": 4, "magnetic_order": "none"}, "notes_on_the_results": {"notes": ["By Löwdin's projections, V1's d orbitals hold 3.27 electrons, and dxy + dx²−y² − (dxz + dyz)/2 − dz² is −0.17, with z along the axis of Vzz; V2's d orbitals hold 3.25 electrons, and dxy + dx²−y² − (dxz + dyz)/2 − dz² is −0.12, with z along the axis of Vzz. These counts move charge from anions to cations, so they compare only between sites with like neighbours, and to about 0.03 electron. A positive imbalance makes Vzz more positive, but uneven p orbitals, which aren't counted, often outweigh it.", "Where the asymmetry is near 1, Vzz's sign and axis say little."]}, "run_times": {"this_property": ["r²SCAN single point with electric field gradients (42 atoms, 112 k-points): 21 s on 16 vCPUs (AMD EPYC).", "r²SCAN single point (42 atoms, 112 k-points): 43 s on 16 vCPUs (AMD EPYC).", "Together these used 17 vCPU-minutes."]}}